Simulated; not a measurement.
{"formula": "C2H2Cl2Cu2N3", "space_group": "Pnna", "property": "relaxed structure and formation energy", "method": {"name": "r²SCAN+rVV10", "program": "dft", "known_error": "On molecular and organic crystals with hydrogen in our tests, none with a Hubbard U, it put 14 formation energies 0.1 eV per atom below their measured enthalpies, and made volumes 5% too small, on average. Its competing phases and elements may have used any of our builds. Put on one zero, their energies agreed within 0.13 meV per atom in nine of ten, but about one magnetic run in fifty ended in another state."}, "notes": ["A learned potential took the relaxation's first steps, and DFT finished it. No distortion of lower symmetry was looked for, except any that an order of spins or orbitals brings, so the crystal may be unstable against one.", "The hull is built from a list of measured and predicted phases of these elements, in the same method. Most of those were relaxed by a learned potential and then loosely by DFT, which in a few left the potential's cell as it was.", "In our tests the cohesive energies of 22 transition metals missed by 0.4 eV per atom on average, and a compound carries its elements' errors in proportion.", "An organic compound can lie far above the hull and still keep, since its bonds change only over high barriers.", "The groups are judged by their atoms' distances, and leave out bonds to metals.", "A label such as Cu1 counts that element's sites, in the structure's order.", "The formation energy is relative to fcc Cu, graphite, N₂ molecules, H₂ molecules and Cl₂ molecules.", "Another structure of this formula may hold other molecules, as an isomer does, and then isn't a form of the same compound.", "r²SCAN binds monovalent Cu in halides too weakly against divalent Cu and the metal, by 0.3 to 0.5 eV for each Cu atom in our tests against measurement. So it makes the real CuCl, CuBr and CuI unstable, and halides with less Cu too stable.", "Without a U, the gap in r²SCAN+rVV10 of a compound with moments on an open d shell can be several times too narrow.", "r²SCAN+rVV10 can choose the wrong magnetic order, or give one to a crystal that really has none."], "caution": "Some of these results are doubtful; see the notes after them.", "values": {"formation_energy_eV_per_atom": -0.233, "energy_above_hull_meV_per_atom": 143, "cohesive_energy_eV_per_atom": 4.36, "band_gap_eV": 0.36, "gap_is_direct": false, "least_direct_gap_eV": 0.4, "density_g_per_cm3": 3.12, "volume_Å3_per_atom": 12.86, "magnetic_order": "ferromagnetic", "kind_of_order_is_decided_in_this_method": false, "net_moment_μB_per_formula_unit": 1.0, "covalent_groups_of_non_metals_per_formula_unit": {"C2H2N3": 1}, "dimensions_of_bonding": 3, "is_polar": false, "nearest_neighbours_Å": {"C–H": 1.08, "C–N": 1.32, "Cu–N": 1.91, "Cu–Cl": 2.22}, "neighbours": {"Cu1": "2 N at 1.92 Å (180° apart) and 4 Cl (2 at 2.43 and 2 at 2.77 Å) [CuN₂Cl₄ octahedron, uneven bonds, angles 84 to 96°]", "Cu2": "1 N at 1.91 Å and 2 Cl at 2.22 Å [CuNCl₂ trigonal plane]", "C": "1 H at 1.08 Å and 2 N at 1.32 and 1.35 Å (N–C–N 111°)", "N1": "2 C at 1.35 Å (104° apart) and 1 Cu at 1.91 Å", "N2": "1 C at 1.32 Å, 1 N at 1.36 Å (C–N–N 107°) and 1 Cu at 1.92 Å", "H": "1 C at 1.08 Å", "Cl": "3 Cu (1 at 2.22, 1 at 2.43 and 1 at 2.77 Å, the nearest two 113° apart)"}, "shortest_distances_of_other_pairs_Å": {"Cu–C": 2.94, "Cu–Cu": 3.37}, "lowest_mixture_of_other_formulas": [{"formula": "NH4Cl", "space_group": "P-43m", "share_of_atoms": 0.273, "formation_energy_eV_per_atom": -0.706, "structure_is_from": "the Materials Project"}, {"formula": "Cu3Cl4", "space_group": "I-42m", "share_of_atoms": 0.239, "formation_energy_eV_per_atom": -0.725, "structure_is_from": "OQMD"}, {"formula": "N2", "space_group": "P4_2/mnm", "share_of_atoms": 0.227, "formation_energy_eV_per_atom": -0.047, "structure_is_from": "the Materials Project"}, {"formula": "C", "share_of_atoms": 0.182}, {"formula": "Cu", "share_of_atoms": 0.08}], "energy_above_that_mixture_meV_per_atom": 143}, "measured": ["Measured at 90 K: a = 6.772 Å, b = 6.888 Å and c = 12.360 Å (Ouellette et al., Inorganic Chemistry, 2006; COD 4350530). The relaxed volume is 1.9% smaller. In the measured cell, the relaxed fractional coordinates put every atom but H within 0.09 Å of its measured place, and every H within 0.17 Å. A measured place of H is often rough, above all where it was found with X-rays, which hardly see H and put it too near the atom that it is bonded to.", "Measured: volume 13.10 Å³/atom (90 K, diffraction)."], "structure": {"cell": {"a": 6.747, "b": 6.928, "c": 12.105}, "sites": [["Cu", "4a", 0, 0, 0], ["Cu", "4c", 0.25, 0, 0.4668], ["C", "8e", 0.0932, 0.0089, 0.2399], ["N", "4c", 0.25, 0, 0.3087], ["N", "8e", 0.1494, 0.0055, 0.1354], ["H", "8e", 0.0591, 0.5174, 0.7663], ["Cl", "8e", 0.2111, 0.2491, 0.9217]], "relaxed_in": "r²SCAN+rVV10", "before_relaxation": {"source": "a measured one from the Crystallography Open Database", "space_group": "Pnna", "cell": {"a": 6.772, "b": 6.888, "c": 12.36}, "sites": [["Cu", "4a", 0, 0, 0], ["Cu", "4c", 0.25, 0, 0.4598], ["C", "8e", 0.0939, 0.0055, 0.2363], ["N", "4c", 0.25, 0, 0.3038], ["N", "8e", 0.1489, 0.0031, 0.1338], ["H", "8e", 0.0397, 0.5105, 0.7597], ["Cl", "8e", 0.2128, 0.2453, 0.9244]]}}, "notes_on_the_results": {"notes": ["Through its 2 N and 4 Cl, Cu1 shares edges with 2 Cu, and corners with 4 Cu (Cu–Cl–Cu 101 to 113°). Through its 1 N and 2 Cl, Cu2 shares corners with 4 Cu (Cu–Cl–Cu 101 to 113°). That count leaves out C.", "Another structure of this formula, a measured one (COD 4511460) in space group Imma, lies 3 meV per atom above the crystal, which counts as a tie, and has nearly the same volume.", "The relaxed crystal is itself among the listed phases, and the Materials Project or the COD lists a sample in its space group.", "The magnetic order is undecided, since the lowest states are too close to rank with confidence.", "The band gap is indirect, from the zone-boundary point k = (0.5, 0, 0) to Γ. Both edges of the gap belong to the minority spin. The least direct gap within one spin lies at a point near k = (0.31, 0, 0). Here k is in the reciprocal axes of the conventional cell."]}, "run_times": {"relaxation_and_ground_state": ["The learned potential PET-MAD, first guess at the structure, which DFT may not use (44 atoms): 12 s on 4 vCPUs (AMD EPYC).", "r²SCAN+rVV10 single point, 25 runs: from 8 s (44 atoms, 24 k-points, light settings) to 59 s (88 atoms, 32 k-points, spin-polarised) on 16 vCPUs, summing to 9.8 min.", "r²SCAN+rVV10 relaxation (44 atoms, 36 k-points, spin-polarised, 8 steps): 41 s on 16 vCPUs (AMD EPYC).", "r²SCAN+rVV10 single point with band energies, 3 runs (44 atoms, 64 k-points, spin-polarised): from 30 s (bands at 7 k-points) to 56 s (bands at 70 k-points) on 16 vCPUs (AMD EPYC), summing to 2.0 min.", "Together these used 3.3 vCPU-hours."]}}